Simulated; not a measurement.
{"formula": "Na3Ag3CdCl8", "space_group": "R-3m", "property": "relaxed structure and formation energy", "method": {"name": "r²SCAN", "program": "dft", "known_error": "On oxides and halides in our tests, it missed measured formation enthalpies by 0.07 eV per atom and volumes by 1% on average. Its competing phases and elements may have used any of our builds. Put on one zero, their energies agreed within 0.13 meV per atom in nine of ten, but about one magnetic run in fifty ended in another state."}, "notes": ["A learned potential took the relaxation's first steps, and DFT finished it. No distortion of lower symmetry was looked for, except any that an order of spins or orbitals brings, so the crystal may be unstable against one.", "The hull is built from a list of measured and predicted phases of these elements, in the same method. Most of those were relaxed by a learned potential and then loosely by DFT, which in a few left the potential's cell as it was.", "In our tests the cohesive energies of 22 transition metals missed by 0.4 eV per atom on average, and a compound carries its elements' errors in proportion.", "A label such as Cl1 counts that element's sites, in the structure's order.", "The formation energy is relative to bcc Na, fcc Ag, hcp Cd and Cl₂ molecules.", "Our list of phases has no other structure of this formula, so none was compared.", "r²SCAN puts Cu's and Ag's filled d levels too high, so such a compound's gap is typically 1 to 2 eV too narrow, and can close."], "structure": {"cell": {"a": 7.945, "c": 19.057}, "sites": [["Na", "9d", 0.5, 0, 0.5], ["Ag", "9e", 0.5, 0, 0], ["Cd", "3b", 0, 0, 0.5], ["Cl", "6c", 0, 0, 0.25], ["Cl", "18h", 0.1572, 0.8428, 0.58]], "relaxed_in": "r²SCAN", "before_relaxation": {"source": "a calculated one from the Alexandria database", "space_group": "C2/m", "cell": {"a": 13.539, "b": 8.089, "c": 8.008, "beta": 124.55}, "sites": [["Na", "2a", 0, 0, 0], ["Na", "4f", 0.25, 0.25, 0.5], ["Ag", "2d", 0, 0.5, 0.5], ["Ag", "4e", 0.25, 0.25, 0], ["Cd", "2b", 0, 0.5, 0], ["Cl", "4i", 0.2537, 0, 0.2587], ["Cl", "4i", 0.2622, 0, 0.7647], ["Cl", "8j", 0.0051, 0.2645, 0.7698]]}}, "values": {"formation_energy_eV_per_atom": -1.369, "energy_above_hull_meV_per_atom": 6, "cohesive_energy_eV_per_atom": 2.92, "band_gap_eV": 3.17, "gap_is_direct": true, "least_direct_gap_eV": 3.17, "density_g_per_cm3": 3.77, "volume_Å3_per_atom": 23.15, "magnetic_order": "none", "dimensions_of_bonding": 3, "is_polar": false, "nearest_neighbours_Å": {"Cd–Cl": 2.65, "Ag–Cl": 2.78, "Na–Cl": 2.79}, "neighbours": {"Na": "6 Cl (2 at 2.79 and 4 at 2.81 Å) [NaCl₆ octahedron, angles 83 to 97°]", "Ag": "6 Cl (4 at 2.78 and 2 at 2.79 Å) [AgCl₆ octahedron, angles 85 to 95°]", "Cd": "6 Cl at 2.65 Å [CdCl₆ octahedron]", "Cl1": "3 Ag at 2.79 Å and 3 Na at 2.79 Å", "Cl2": "1 Cd at 2.65 Å, 2 Ag at 2.78 Å and 2 Na at 2.81 Å"}, "shortest_distances_of_other_pairs_Å": {"Na–Ag": 3.92, "Ag–Cd": 3.92, "Na–Na": 3.97, "Na–Cd": 3.97, "Ag–Ag": 3.97}, "lowest_mixture_of_other_formulas": [{"formula": "Na6CdCl8", "space_group": "Fm-3m", "share_of_atoms": 0.5, "formation_energy_eV_per_atom": -1.96, "structure_is_from": "the Materials Project"}, {"formula": "AgCl", "space_group": "Fm-3m", "share_of_atoms": 0.4, "formation_energy_eV_per_atom": -0.642, "structure_is_from": "the Materials Project"}, {"formula": "CdCl2", "space_group": "R-3m", "share_of_atoms": 0.1, "formation_energy_eV_per_atom": -1.378, "structure_is_from": "the Materials Project"}], "energy_above_that_mixture_meV_per_atom": 6}, "notes_on_the_results": {"notes": ["The crystal's relaxation began in space group C2/m with 15 atoms in the primitive cell, and ended within 0.03 Å of the higher symmetry of space group R-3m.", "Through its 6 Cl, Na shares edges with 4 Na, 4 Ag and 2 Cd, and corners with 6 Ag. Through its 6 Cl, Ag shares edges with 4 Na, 4 Ag and 2 Cd, and corners with 6 Na. Through its 6 Cl, Cd shares edges with 6 Na and 6 Ag.", "No moments survive from a start with parallel spins.", "The band gap is direct, at Γ."]}, "run_times": {"relaxation_and_ground_state": ["The learned potential PET-MAD, first guess at the structure, which DFT may not use (15 atoms): 10 s on 4 vCPUs (AMD EPYC).", "r²SCAN single point (15 atoms, 3×3×3 k-mesh, spin-polarised): 20 s on 4 vCPUs (Intel Xeon).", "r²SCAN relaxation, 3 runs (15 atoms): from 7 s (3×3×3 k-mesh, 4 steps) to 13 s (120 k-points, 2 steps) on 16 vCPUs (Intel Xeon), summing to 29 s.", "r²SCAN single point with band energies (15 atoms, 3×3×3 k-mesh, bands at 80 k-points): 10 s on 16 vCPUs (Intel Xeon).", "r²SCAN single point with band energies (15 atoms, 3×3×3 k-mesh, bands at 5 k-points): 11 s on 4 vCPUs (Intel Xeon).", "Together these used 13 vCPU-minutes."]}}